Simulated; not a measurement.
{"formula": "LaPd4Cu2Al", "space_group": "R-3m", "property": "Bader charges", "method": {"name": "r²SCAN, with Bader's analysis of the density", "program": "our DFT code", "known_error": "In our tests on over 100 crystals, our DFT code's and VASP's mean charges of an element differed by 0.01 e in the median, and by about 0.3 e at most, in perchlorates, where our DFT code's match a calculation with all the electrons."}, "notes": ["Sites are numbered by element in the order of the structure's list, and are given only where an element's atoms differ by 0.05 e or more.", "A Bader charge is not an oxidation state: in a salt it's usually smaller, and in an alloy it also counts how the atoms share the space.", "Our own script averages the atoms' charges, and gives any maximum of the density on a bond between two like atoms of a non-metal or metalloid to those atoms.", "Electrons between the atoms, as in an electride, count as an atom's unless the density has a maximum there."], "values": {"mean_charges_e": {"La": 1.54, "Pd": -0.89, "Cu": 0.06, "Al": 1.91}, "charges_of_unlike_sites_e": {"Pd1": -0.82, "Pd2": -0.96}, "mean_basin_volumes_Å3": {"La": 21.3, "Pd": 19.8, "Cu": 13.2, "Al": 6.1}}, "structure": {"cell": {"a": 4.276, "c": 25.184}, "sites": [["La", "3a", 0, 0, 0], ["Pd", "6c", 0, 0, 0.1325], ["Pd", "6c", 0, 0, 0.4025], ["Cu", "6c", 0, 0, 0.239], ["Al", "3b", 0, 0, 0.5]], "relaxed_in": "r²SCAN", "starting_structure": "a calculated one from the Alexandria database"}, "ground_state": {"method": "r²SCAN", "program": "our DFT code", "energy_above_hull_meV_per_atom": 104, "magnetic_order": "none"}, "run_times": {"this_property": ["Our DFT code, r²SCAN single point with Bader charges (8 atoms, 722 k-points): 32 s on 4 vCPUs (Intel Xeon)."]}}